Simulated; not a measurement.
{"formula": "CsMgVO4", "space_group": "P2_1/m", "property": "electric field gradients and quadrupole couplings", "method": {"name": "r²SCAN", "program": "dft", "known_error": "In our tests on 74 crystals, 83 quadrupole couplings of various elements lay typically 10% from the measured ones, and within 25% four times in five, though small ones can be far off."}, "notes": ["The gradients are for atoms at rest. Vzz is the tensor's principal value of largest size. A coupling is the size of eQVzz/h, for the isotope's tabulated quadrupole moment Q (Stone, IAEA, INDC(NDS)-0833, 2021). A site's number counts its element's sites in the structure's order.", "The remaining notes are on the crystal's structure and ground state.", "In a chromate or an alkali metal's vanadate, the gap in r²SCAN can be too wide, as four were by 15 to 23% in our tests."], "caution": "Some of these results are doubtful; see the notes after them.", "structure": {"cell": {"a": 5.307, "b": 5.515, "c": 9.74, "beta": 86.72}, "sites": [["Cs", "2e", 0.2089, 0.25, 0.1648], ["Mg", "2e", 0.8715, 0.25, 0.5243], ["V", "2e", 0.2789, 0.25, 0.695], ["O", "2e", 0.199, 0.25, 0.862], ["O", "2e", 0.5987, 0.25, 0.666], ["O", "4f", 0.1319, 0.0109, 0.6147]], "relaxed_in": "r²SCAN", "starting_structure": "a calculated one from the Alexandria database"}, "values": {"sites": {"Cs": {"Vzz_1e21_V_per_m2": -8.19, "asymmetry": 0.98, "isotope": "133Cs", "quadrupole_coupling_size_MHz": 0.68, "highest_NQR_line_MHz": 0.131}, "Mg": {"Vzz_1e21_V_per_m2": 1.49, "asymmetry": 0.42, "isotope": "25Mg", "quadrupole_coupling_size_MHz": 7.17, "highest_NQR_line_MHz": 2.08}, "V": {"Vzz_1e21_V_per_m2": 4.85, "asymmetry": 0.19, "Vzz_axis": "along b", "isotope": "51V", "quadrupole_coupling_size_MHz": 6.09, "highest_NQR_line_MHz": 1.3}, "O1": {"Vzz_1e21_V_per_m2": -1.53, "asymmetry": 0.47, "isotope": "17O", "quadrupole_coupling_size_MHz": 0.946, "highest_NQR_line_MHz": 0.273}, "O2": {"Vzz_1e21_V_per_m2": -2.25, "asymmetry": 0.31, "isotope": "17O", "quadrupole_coupling_size_MHz": 1.39, "highest_NQR_line_MHz": 0.41}, "O3": {"Vzz_1e21_V_per_m2": 2.4, "asymmetry": 0.9, "isotope": "17O", "quadrupole_coupling_size_MHz": 1.48, "highest_NQR_line_MHz": 0.399}}}, "ground_state": {"method": "r²SCAN", "program": "dft", "energy_above_hull_meV_per_atom": 35, "magnetic_order": "none"}, "notes_on_the_results": {"notes": ["By Löwdin's projections, V's d orbitals hold 3.30 electrons, and dxy + dx²−y² − (dxz + dyz)/2 − dz² is +0.13, with z along the axis of Vzz. These counts move charge from anions to cations, so they compare only between sites with like neighbours, and to about 0.03 electron. A positive imbalance makes Vzz more positive, but uneven p orbitals, which aren't counted, often outweigh it.", "Where the asymmetry is near 1, Vzz's sign and axis say little.", "The remaining notes are on the crystal's structure and ground state.", "The crystal lies 35 meV per atom above another structure of this formula, one from our own calculations in space group P6_3."]}, "run_times": {"this_property": ["r²SCAN single point with electric field gradients (14 atoms, 144 k-points): 43 s on 4 vCPUs (Intel Xeon).", "r²SCAN single point (14 atoms, 144 k-points): 75 s on 4 vCPUs (Intel Xeon).", "Together these used 7.9 vCPU-minutes."]}}